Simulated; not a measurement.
{"formula": "CaTiSiO5", "space_group": "C2/c", "property": "effective masses", "method": {"name": "r²SCAN without spin–orbit coupling or phonons, as the bare bands' conductivity masses, averaged over each edge's carriers at 300 K", "program": "The DFT code and BoltzTraP2 26.3.1"}, "notes": ["A carrier's mass is the harmonic mean over directions.", "The distance to the next band is the least at one k-point, among the states within 0.1 eV of the edge.", "Coordinates of k are in the reciprocal axes of the conventional cell.", "The remaining notes are on the crystal's structure and ground state.", "A measured crystal that otherwise matches it is reported with a distortion to a lower symmetry, which the calculated one lacks.", "In a wide-gap oxide of Ti, V, Nb, Ta, Mo or W, the gap in r²SCAN is typically 0 to 15% below the measured edge of absorption, by our tests."], "caution": "Some of these results are doubtful; see the notes after them.", "values": {"electron_mass_mₑ": 2.0, "electron_masses_by_direction_mₑ": {"at 4° from c": 0.77, "at 4° from the normal to the bc plane": 8.1, "along b": 8.6}, "electron_density_of_states_mass_mₑ": 3.1, "effective_density_of_conduction_states_at_300_K_per_cm3": 1.4e+20, "conduction_bottom_at": "Γ", "distance_to_the_next_conduction_band_eV": 0.05, "hole_mass_mₑ": 3.3, "hole_masses_by_direction_mₑ": {"at 4° from the normal to the bc plane": 1.8, "at 4° from c": 3.8, "along b": 9.2}, "hole_density_of_states_mass_mₑ": 6.5, "effective_density_of_valence_states_at_300_K_per_cm3": 4.1e+20, "valence_top_at": "near k = (0.38, 0, −0.23)", "distance_to_the_next_valence_band_eV": 0.02}, "structure": {"cell": {"a": 6.574, "b": 8.697, "c": 7.038, "beta": 113.81}, "sites": [["Ca", "4e", 0, 0.3296, 0.25], ["Ti", "4a", 0, 0, 0], ["Si", "4e", 0, 0.681, 0.25], ["O", "4e", 0, 0.0702, 0.25], ["O", "8f", 0.1012, 0.2125, 0.6169], ["O", "8f", 0.1853, 0.4352, 0.9101]], "relaxed_in": "r²SCAN", "starting_structure": "a calculated one from the Materials Project"}, "ground_state": {"method": "r²SCAN", "program": "dft", "energy_above_hull_meV_per_atom": 0, "magnetic_order": "none"}, "notes_on_the_results": {"on_the_method": {"known_error": "We have no test on bands as narrow as its holes', whose masses depend strongly on the functional, and whose real carriers often hop as small polarons, while in our tests the electrons' masses of 12 semiconductors were 8% off HSE06's."}}, "run_times": {"this_property": ["r²SCAN single point with band energies, 5 runs (16 atoms, 48 k-points): from 7 s (bands at 88 k-points) to 17 s (bands at 296 k-points) on 16 vCPUs, summing to 58 s.", "BoltzTraP2, band interpolation and Boltzmann transport (16 atoms, 9 bands, 605 irreducible k-points): 7 s on 4 vCPUs (AMD EPYC).", "Together these used 16 vCPU-minutes."]}}